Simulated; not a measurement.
{"formula": "PtHg", "space_group": "P4/mmm", "property": "relaxed structure and ground state", "method": {"name": "BLYP", "program": "dft", "in_general": "The crystal is relaxed with density functional theory in a plane-wave PAW code, using BLYP, a GGA functional, with spin. DFT starts from a learned potential's guess (PET-MAD or PET-OMat) where that lies near the starting structure, and from the starting structure too where the guess goes far. A few collinear magnetic orders are tried wherever a moment survives, and the relaxation keeps the starting symmetry unless such an order lowers it. All this is at 0 K, for perfectly ordered crystals, without zero-point energy, spin–orbit coupling, a Hubbard U or long-range dispersion forces."}, "structure": {"cell": {"a": 3.105, "c": 4.042}, "sites": [["Pt", "1a", 0, 0, 0], ["Hg", "1d", 0.5, 0.5, 0.5]], "relaxed_in": "BLYP", "starting_structure": "a measured one from the Crystallography Open Database", "before_relaxation": {"space_group": "P4/mmm", "cell": {"a": 2.971, "c": 3.825}, "sites": [["Pt", "1a", 0, 0, 0], ["Hg", "1d", 0.5, 0.5, 0.5]]}}, "values": {"volume_Å3_per_atom": 19.49, "density_g_per_cm3": 16.86, "formation_energy_eV_per_atom": 0.277, "band_gap_eV": 0.0, "magnetic_order": "none"}, "measured": ["Measured at an unlisted temperature: a = 2.971 Å and c = 3.825 Å (Monatshefte für Chemie 84, 692, 1953; COD 1523215). The relaxed volume is 15.4% larger."], "notes_on_the_results": {"notes": ["Relaxed PtHg: space group P4/mmm, 2 atoms in the primitive cell, 19.49 Å³ per atom, 16.86 g/cm³", "Neighbours: Pt has 8 Hg at 2.98 Å and 4 Pt at 3.11 Å [cuboctahedron]. Hg has 8 Pt at 2.98 Å and 4 Hg at 3.11 Å [cuboctahedron].", "Formation energy: 0.277 eV per atom, from fcc Pt (space group Fm-3m) and solid Hg (space group R-3m).", "Magnetism: no moments. No lower state came from starting with parallel spins.", "Band gap (BLYP): none, so it is a metal. The density of states at the Fermi level, averaged over about 0.1 eV, is 0.27 per eV per atom."]}, "run_times": {"this_calculation": ["BLYP single point, 4 runs (2 atoms): from 3 s to 5 s (both of those: 1,372 k-points, spin-polarised, light settings) on 4 vCPUs, summing to 17 s.", "BLYP relaxation, 2 runs (2 atoms, 5 steps): 10 s (5,324 k-points) and 13 s (2,592 k-points) on 4 vCPUs.", "BLYP single point with band energies (2 atoms, 1,134 k-points, bands at 450 k-points): 5 s on 4 vCPUs (AMD EPYC).", "Together these used 3.0 vCPU-minutes."]}}